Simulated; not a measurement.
{"material": "amorphous Y₀.₉Si₀.₁O₁.₃₃N₀.₁₅ on GaN", "family": "amorphous insulators on GaN and silicon carbide", "design": {"channel": "GaN", "host": "Y", "guest": "Si", "share": 0.1, "nitrogen": 0.1}, "what": "one periodic stack of amorphous Y₀.₉Si₀.₁O₁.₃₃N₀.₁₅ and GaN(0001), with two interfaces", "formula": "Ga120Y39H18N127O65Si4", "method": "Quenched from the melt with the learned potential PET-MAD, and partly relaxed in r²SCAN with the channel's inner planes held. The barriers use this stack's line-up, HSE06 edges for the channel, and dielectric-dependent PBE0 edges for the vibrating glass. The channel is two mirrored halves, whose backs are capped with hydrogen and face each other across a gap.", "check_against_measurements": {"summary": "Barriers for holes were compared with 18 photoemission values from three groups, mostly of simple oxides on GaN. A change of insulator within one group's values was 0.63 eV off, against 1.03 eV for predicting no change, but among the metal oxides alone it was hardly better than predicting no change. Barriers for electrons failed the same check (1.6 eV off, no better than no change), and oxynitrides, the interface's own dipole and the other properties are unchecked.", "properties": {"barrier for holes": {"bar": "missed, with an error in a change of 0.63 eV, where 0.5 was allowed and predicting no change gives 1.03", "least_change_taken_as_resolved": "0.65 eV"}}, "failed": {"barrier for electrons": "an error in a change of 1.63 eV, against a bar of 0.50 and 1.60 for predicting no change"}}, "known_limit": "Against 12 measured cases on GaN and SiC, ten of this method's conduction edges were within about 0.8 eV, as often high as low. MgO's was about 3 eV too low, and that of an oxide of Al and Ti 1.5 eV too high. So a change in the barrier for electrons between insulators was no better than predicting none.", "caveats": ["By our own rule, a cell is partly crystallised if its cations' strongest Bragg peak is over half a perfect crystal's. Glassy ones have 0.15 to 0.4 of it, and some lie between.", "The hybrid's gaps of these glasses can miss those of real films by about 2 eV either way. Silica's is 9.9 eV against a measured 8.9 (Afanas'ev and Stesmans, 2000), and MgO's barriers on GaN are 2.3 eV for holes and 0.1 for electrons, against a measured 1.2 and 2.8 (Supardan and colleagues, 2019)."], "quench_ps": 13.8, "partly_crystallised": false, "strongest_bragg_peak_of_the_cations": 0.237, "barriers_ev": {"electrons": 1.6, "holes": -0.043}, "r2scan_gap_at_one_k_point_ev": 1.176, "largest_force_left_ev_angstrom": 0.073, "structure_from_learned_potential": {"lattice_angstrom": [[9.567, 5.524, 0.0], [-9.567, 5.524, 0.0], [0.0, 0.0, 48.228]], "sites_fractional": [["Ga", 0.0071, 0.4963, 0.5807], ["Ga", 0.1636, 0.8249, 0.5824], ["Ga", 0.9978, 0.9967, 0.5818], ["Ga", 0.163, 0.3283, 0.5714], ["Ga", 0.338, 0.6775, 0.5816], ["Ga", 0.3337, 0.1693, 0.5803], ["Ga", 0.5005, 0.5026, 0.5832], ["Ga", 0.6672, 0.8359, 0.5847], ["Ga", 0.501, 0.0039, 0.5833], ["Ga", 0.6642, 0.3357, 0.5821], ["Ga", 0.8377, 0.6642, 0.5831], ["Ga", 0.8308, 0.1663, 0.5825], ["N", 0.1692, 0.6657, 0.5674], ["N", 0.3307, 0.9981, 0.5694], ["N", 0.1634, 0.1617, 0.5667], ["N", 0.3307, 0.5012, 0.5695], ["N", 0.5051, 0.8384, 0.5688], ["N", 0.4986, 0.3376, 0.5679], ["N", 0.669, 0.6684, 0.5703], ["N", 0.8321, 0.9993, 0.5694], ["N", 0.6663, 0.1693, 0.5688], ["N", 0.8379, 0.4983, 0.5692], ["N", 0.9999, 0.8314, 0.5687], ["N", 0.9956, 0.3271, 0.5664], ["Ga", 0.1671, 0.667, 0.5275], ["Ga", 0.3332, 0.9988, 0.5285], ["Ga", 0.1661, 0.163, 0.5262], ["Ga", 0.3361, 0.5032, 0.5272], ["Ga", 0.502, 0.8352, 0.5284], ["Ga", 0.5004, 0.3343, 0.5278], ["Ga", 0.668, 0.668, 0.529], ["Ga", 0.8326, 0.9996, 0.5286], ["Ga", 0.6662, 0.1668, 0.5284], ["Ga", 0.8335, 0.5, 0.5284], ["Ga", 0.9999, 0.8324, 0.5282], ["Ga", 0.9964, 0.3324, 0.5262], ["N", 0.0, 0.5, 0.5147], ["N", 0.1667, 0.8333, 0.5147], ["N", 0.0, 0.0, 0.5147], ["N", 0.1667, 0.3333, 0.5147], ["N", 0.3333, 0.6667, 0.5147], ["N", 0.3333, 0.1667, 0.5147], ["N", 0.5, 0.5, 0.5147], ["N", 0.6667, 0.8333, 0.5147], ["N", 0.5, 0.0, 0.5147], ["N", 0.6667, 0.3333, 0.5147], ["N", 0.8333, 0.6667, 0.5147], ["N", 0.8333, 0.1667, 0.5147], ["Ga", 0.0, 0.5, 0.4741], ["Ga", 0.1667, 0.8333, 0.4741], ["Ga", 0.0, 0.0, 0.4741], ["Ga", 0.1667, 0.3333, 0.4741], ["Ga", 0.3333, 0.6667, 0.4741], ["Ga", 0.3333, 0.1667, 0.4741], ["Ga", 0.5, 0.5, 0.4741], ["Ga", 0.6667, 0.8333, 0.4741], ["Ga", 0.5, 0.0, 0.4741], ["Ga", 0.6667, 0.3333, 0.4741], ["Ga", 0.8333, 0.6667, 0.4741], ["Ga", 0.8333, 0.1667, 0.4741], ["N", 0.1667, 0.6667, 0.4608], ["N", 0.3333, 1.0, 0.4608], ["N", 0.1667, 0.1667, 0.4608], ["N", 0.3333, 0.5, 0.4608], ["N", 0.5, 0.8333, 0.4608], ["N", 0.5, 0.3333, 0.4608], ["N", 0.6667, 0.6667, 0.4608], ["N", 0.8333, 1.0, 0.4608], ["N", 0.6667, 0.1667, 0.4608], ["N", 0.8333, 0.5, 0.4608], ["N", 0.0, 0.8333, 0.4608], ["N", 1.0, 0.3333, 0.4608], ["Ga", 0.1667, 0.6667, 0.4202], ["Ga", 0.3333, 1.0, 0.4202], ["Ga", 0.1667, 0.1667, 0.4202], ["Ga", 0.3333, 0.5, 0.4202], ["Ga", 0.5, 0.8333, 0.4202], ["Ga", 0.5, 0.3333, 0.4202], ["Ga", 0.6667, 0.6667, 0.4202], ["Ga", 0.8333, 1.0, 0.4202], ["Ga", 0.6667, 0.1667, 0.4202], ["Ga", 0.8333, 0.5, 0.4202], ["Ga", 0.0, 0.8333, 0.4202], ["Ga", 1.0, 0.3333, 0.4202], ["N", 0.0, 0.5, 0.4069], ["N", 0.1667, 0.8333, 0.4069], ["N", 0.0, 0.0, 0.4069], ["N", 0.1667, 0.3333, 0.4069], ["N", 0.3333, 0.6667, 0.4069], ["N", 0.3333, 0.1667, 0.4069], ["N", 0.5, 0.5, 0.4069], ["N", 0.6667, 0.8333, 0.4069], ["N", 0.5, 0.0, 0.4069], ["N", 0.6667, 0.3333, 0.4069], ["N", 0.8333, 0.6667, 0.4069], ["N", 0.8333, 0.1667, 0.4069], ["Ga", 0.0, 0.5, 0.3664], ["Ga", 0.1667, 0.8333, 0.3664], ["Ga", 0.0, 0.0, 0.3664], ["Ga", 0.1667, 0.3333, 0.3664], ["Ga", 0.3333, 0.6667, 0.3664], ["Ga", 0.3333, 0.1667, 0.3664], ["Ga", 0.5, 0.5, 0.3664], ["Ga", 0.6667, 0.8333, 0.3664], ["Ga", 0.5, 0.0, 0.3664], ["Ga", 0.6667, 0.3333, 0.3664], ["Ga", 0.8333, 0.6667, 0.3664], ["Ga", 0.8333, 0.1667, 0.3664], ["N", 0.1667, 0.6667, 0.3531], ["N", 0.3333, 1.0, 0.3531], ["N", 0.1667, 0.1667, 0.3531], ["N", 0.3333, 0.5, 0.3531], ["N", 0.5, 0.8333, 0.3531], ["N", 0.5, 0.3333, 0.3531], ["N", 0.6667, 0.6667, 0.3531], ["N", 0.8333, 1.0, 0.3531], ["N", 0.6667, 0.1667, 0.3531], ["N", 0.8333, 0.5, 0.3531], ["N", 0.0, 0.8333, 0.3531], ["N", 1.0, 0.3333, 0.3531], ["H", 0.3333, 1.0, 0.3319], ["H", 0.1667, 0.1667, 0.3319], ["H", 0.3333, 0.5, 0.3319], ["H", 0.5, 0.8333, 0.3319], ["H", 0.6667, 0.6667, 0.3319], ["H", 0.6667, 0.1667, 0.3319], ["H", 0.8333, 0.5, 0.3319], ["H", 0.0, 0.8333, 0.3319], ["H", 1.0, 0.3333, 0.3319], ["Ga", 0.014, 0.5152, 0.9966], ["Ga", 0.1683, 0.8352, 0.0094], ["Ga", 0.002, 0.9936, 0.9962], ["Ga", 0.1769, 0.359, 0.0003], ["Ga", 0.3278, 0.6468, 0.9997], ["Ga", 0.3303, 0.1756, 0.9972], ["Ga", 0.5069, 0.5001, 0.0083], ["Ga", 0.667, 0.8358, 0.9992], ["Ga", 0.4944, 0.9952, 0.9983], ["Ga", 0.672, 0.3271, 0.0], ["Ga", 0.8292, 0.6636, 0.998], ["Ga", 0.8472, 0.1703, 0.9939], ["N", 0.1741, 0.6711, 0.0148], ["N", 0.3332, 0.0092, 0.0131], ["N", 0.1634, 0.1746, 0.0108], ["N", 0.3462, 0.5004, 0.0184], ["N", 0.4928, 0.8257, 0.0117], ["N", 0.504, 0.33, 0.0132], ["N", 0.6707, 0.6714, 0.014], ["N", 0.8388, 0.0014, 0.0112], ["N", 0.6701, 0.157, 0.0114], ["N", 0.8368, 0.5012, 0.0119], ["N", 0.996, 0.8282, 0.0138], ["N", 0.9984, 0.3402, 0.012], ["Ga", 0.1668, 0.6638, 0.0549], ["Ga", 0.3364, 0.0039, 0.0544], ["Ga", 0.1656, 0.168, 0.0523], ["Ga", 0.3332, 0.4997, 0.0568], ["Ga", 0.4987, 0.8317, 0.0528], ["Ga", 0.5004, 0.3309, 0.0544], ["Ga", 0.6689, 0.6694, 0.0547], ["Ga", 0.8349, 0.002, 0.0521], ["Ga", 0.6687, 0.1648, 0.0524], ["Ga", 0.8347, 0.5005, 0.0526], ["Ga", 0.9967, 0.8331, 0.0545], ["Ga", 0.998, 0.3334, 0.0525], ["N", 0.0, 0.5, 0.0671], ["N", 0.1667, 0.8333, 0.0671], ["N", 0.0, 0.0, 0.0671], ["N", 0.1667, 0.3333, 0.0671], ["N", 0.3333, 0.6667, 0.0671], ["N", 0.3333, 0.1667, 0.0671], ["N", 0.5, 0.5, 0.0671], ["N", 0.6667, 0.8333, 0.0671], ["N", 0.5, 0.0, 0.0671], ["N", 0.6667, 0.3333, 0.0671], ["N", 0.8333, 0.6667, 0.0671], ["N", 0.8333, 0.1667, 0.0671], ["Ga", 0.0, 0.5, 0.1077], ["Ga", 0.1667, 0.8333, 0.1077], ["Ga", 0.0, 0.0, 0.1077], ["Ga", 0.1667, 0.3333, 0.1077], ["Ga", 0.3333, 0.6667, 0.1077], ["Ga", 0.3333, 0.1667, 0.1077], ["Ga", 0.5, 0.5, 0.1077], ["Ga", 0.6667, 0.8333, 0.1077], ["Ga", 0.5, 0.0, 0.1077], ["Ga", 0.6667, 0.3333, 0.1077], ["Ga", 0.8333, 0.6667, 0.1077], ["Ga", 0.8333, 0.1667, 0.1077], ["N", 0.1667, 0.6667, 0.121], ["N", 0.3333, 1.0, 0.121], ["N", 0.1667, 0.1667, 0.121], ["N", 0.3333, 0.5, 0.121], ["N", 0.5, 0.8333, 0.121], ["N", 0.5, 0.3333, 0.121], ["N", 0.6667, 0.6667, 0.121], ["N", 0.8333, 1.0, 0.121], ["N", 0.6667, 0.1667, 0.121], ["N", 0.8333, 0.5, 0.121], ["N", 0.0, 0.8333, 0.121], ["N", 1.0, 0.3333, 0.121], ["Ga", 0.1667, 0.6667, 0.1616], ["Ga", 0.3333, 1.0, 0.1616], ["Ga", 0.1667, 0.1667, 0.1616], ["Ga", 0.3333, 0.5, 0.1616], ["Ga", 0.5, 0.8333, 0.1616], ["Ga", 0.5, 0.3333, 0.1616], ["Ga", 0.6667, 0.6667, 0.1616], ["Ga", 0.8333, 1.0, 0.1616], ["Ga", 0.6667, 0.1667, 0.1616], ["Ga", 0.8333, 0.5, 0.1616], ["Ga", 0.0, 0.8333, 0.1616], ["Ga", 1.0, 0.3333, 0.1616], ["N", 0.0, 0.5, 0.1748], ["N", 0.1667, 0.8333, 0.1748], ["N", 0.0, 0.0, 0.1748], ["N", 0.1667, 0.3333, 0.1748], ["N", 0.3333, 0.6667, 0.1748], ["N", 0.3333, 0.1667, 0.1748], ["N", 0.5, 0.5, 0.1748], ["N", 0.6667, 0.8333, 0.1748], ["N", 0.5, 0.0, 0.1748], ["N", 0.6667, 0.3333, 0.1748], ["N", 0.8333, 0.6667, 0.1748], ["N", 0.8333, 0.1667, 0.1748], ["Ga", 0.0, 0.5, 0.2154], ["Ga", 0.1667, 0.8333, 0.2154], ["Ga", 0.0, 0.0, 0.2154], ["Ga", 0.1667, 0.3333, 0.2154], ["Ga", 0.3333, 0.6667, 0.2154], ["Ga", 0.3333, 0.1667, 0.2154], ["Ga", 0.5, 0.5, 0.2154], ["Ga", 0.6667, 0.8333, 0.2154], ["Ga", 0.5, 0.0, 0.2154], ["Ga", 0.6667, 0.3333, 0.2154], ["Ga", 0.8333, 0.6667, 0.2154], ["Ga", 0.8333, 0.1667, 0.2154], ["N", 0.1667, 0.6667, 0.2287], ["N", 0.3333, 1.0, 0.2287], ["N", 0.1667, 0.1667, 0.2287], ["N", 0.3333, 0.5, 0.2287], ["N", 0.5, 0.8333, 0.2287], ["N", 0.5, 0.3333, 0.2287], ["N", 0.6667, 0.6667, 0.2287], ["N", 0.8333, 1.0, 0.2287], ["N", 0.6667, 0.1667, 0.2287], ["N", 0.8333, 0.5, 0.2287], ["N", 0.0, 0.8333, 0.2287], ["N", 1.0, 0.3333, 0.2287], ["H", 0.3333, 1.0, 0.2498], ["H", 0.1667, 0.1667, 0.2498], ["H", 0.3333, 0.5, 0.2498], ["H", 0.5, 0.8333, 0.2498], ["H", 0.6667, 0.6667, 0.2498], ["H", 0.6667, 0.1667, 0.2498], ["H", 0.8333, 0.5, 0.2498], ["H", 0.0, 0.8333, 0.2498], ["H", 1.0, 0.3333, 0.2498], ["Y", 0.1181, 0.1845, 0.9415], ["Y", 0.1336, 0.9971, 0.8761], ["O", 0.8066, 0.3678, 0.7426], ["O", 0.6057, 0.5064, 0.6749], ["Y", 0.133, 0.8433, 0.9407], ["O", 0.4834, 0.5137, 0.6213], ["O", 0.8393, 0.6183, 0.7897], ["O", 0.676, 0.0184, 0.6684], ["Y", 0.7759, 0.2091, 0.9121], ["Y", 0.9795, 0.5832, 0.6455], ["Y", 0.0646, 0.2815, 0.8761], ["O", 0.1117, 0.1636, 0.8454], ["Y", 0.9898, 0.5647, 0.7613], ["Si", 0.2587, 0.9716, 0.7617], ["Y", 0.1169, 0.3591, 0.7017], ["O", 0.2012, 0.0307, 0.7362], ["N", 0.5073, 0.9025, 0.8456], ["N", 0.4664, 0.4173, 0.7964], ["Y", 0.6854, 0.2072, 0.647], ["O", 0.3308, 0.8253, 0.688], ["O", 0.6639, 0.1019, 0.7923], ["O", 0.6617, 0.8373, 0.9614], ["O", 0.0325, 0.0844, 0.9025], ["O", 0.97, 0.3832, 0.796], ["Y", 0.0302, 0.7747, 0.8168], ["O", 0.9426, 0.8933, 0.8481], ["O", 0.9514, 0.4407, 0.91], ["O", 0.2929, 0.7404, 0.9145], ["Y", 0.3693, 0.9048, 0.8792], ["O", 0.6695, 0.3125, 0.9625], ["Y", 0.8122, 0.499, 0.9376], ["O", 0.8399, 0.1741, 0.8724], ["Y", 0.726, 0.4416, 0.7084], ["O", 0.1459, 0.7943, 0.6202], ["O", 0.1528, 0.8081, 0.8604], ["N", 0.1793, 0.6058, 0.726], ["O", 0.8408, 0.1791, 0.6204], ["N", 0.8421, 0.0333, 0.8189], ["N", 0.2257, 0.5013, 0.9723], ["Y", 0.4187, 0.7787, 0.7361], ["O", 0.2793, 0.3753, 0.7283], ["Y", 0.2424, 0.4852, 0.6346], ["Y", 0.4474, 0.6042, 0.8083], ["Y", 0.7313, 0.9582, 0.778], ["O", 0.8371, 0.8482, 0.6767], ["O", 0.3365, 0.0921, 0.8491], ["O", 0.0276, 0.4404, 0.849], ["Y", 0.6173, 0.1701, 0.754], ["O", 0.6721, 0.8399, 0.9034], ["O", 0.3272, 0.2016, 0.9594], ["Y", 0.1812, 0.985, 0.6385], ["Y", 0.7299, 0.668, 0.7583], ["O", 0.1306, 0.8213, 0.7716], ["O", 0.2892, 0.3925, 0.6698], ["Y", 0.3996, 0.3084, 0.7536], ["O", 0.5068, 0.0108, 0.6211], ["O", 0.161, 0.5555, 0.6704], ["O", 0.78, 0.6504, 0.9609], ["O", 0.0567, 0.7104, 0.6852], ["Y", 0.3582, 0.0466, 0.7018], ["Y", 0.2957, 0.2069, 0.8169], ["Si", 0.0957, 0.4881, 0.8172], ["Y", 0.9971, 0.6053, 0.8764], ["O", 0.6623, 0.3255, 0.9102], ["O", 0.3085, 0.1817, 0.6175], ["O", 0.5484, 0.7438, 0.7711], ["O", 0.1653, 0.0017, 0.6812], ["O", 0.008, 0.9999, 0.62], ["O", 0.0522, 0.4796, 0.6168], ["Y", 0.4798, 0.1648, 0.9346], ["Y", 0.1546, 0.5305, 0.9324], ["O", 0.027, 0.6036, 0.9612], ["O", 0.5152, 0.2403, 0.7241], ["O", 0.6753, 0.8444, 0.624], ["O", 0.6381, 0.3373, 0.6194], ["N", 0.025, 0.958, 0.9586], ["O", 0.9002, 0.1872, 0.9559], ["Y", 0.8234, 0.833, 0.9336], ["O", 0.3608, 0.6897, 0.6199], ["O", 0.9586, 0.7301, 0.9124], ["O", 0.1255, 0.6396, 0.8067], ["O", 0.5326, 0.748, 0.7009], ["Y", 0.4875, 0.0652, 0.8207], ["O", 0.5548, 0.0337, 0.9095], ["Y", 0.7034, 0.6826, 0.6455], ["O", 0.6197, 0.6665, 0.8355], ["Y", 0.4564, 0.525, 0.7014], ["O", 0.5777, 0.5013, 0.734], ["O", 0.1815, 0.3689, 0.9128], ["O", 0.874, 0.6047, 0.8451], ["Y", 0.7487, 0.9549, 0.706], ["O", 0.8444, 0.65, 0.6215], ["Y", 0.5165, 0.8498, 0.9325], ["Y", 0.4673, 0.3306, 0.6452], ["O", 0.2297, 0.4663, 0.8179], ["O", 0.9537, 0.1526, 0.6892], ["Y", 0.6797, 0.4951, 0.8237], ["O", 0.6451, 0.0015, 0.7385], ["O", 0.6504, 0.2819, 0.8298], ["O", 0.4482, 0.9745, 0.9613], ["O", 0.083, 0.0121, 0.8039], ["Si", 0.1796, 0.6754, 0.6945], ["Y", 0.6888, 0.8732, 0.8572], ["Y", 0.8197, 0.2328, 0.8275], ["O", 0.8344, 0.8862, 0.742], ["Si", 0.9837, 0.0263, 0.8272], ["O", 0.3766, 0.9465, 0.7437], ["Y", 0.8768, 0.0426, 0.6474], ["Y", 0.4822, 0.8569, 0.65], ["N", 0.3687, 0.1071, 0.783], ["Y", 0.9972, 0.8621, 0.7103], ["O", 0.8187, 0.4052, 0.6705], ["O", 0.2706, 0.0024, 0.9108], ["O", 0.4784, 0.161, 0.6661], ["O", 0.8763, 0.6473, 0.7302]]}, "structure_after_r2scan": {"lattice_angstrom": [[9.567, 5.524, 0.0], [-9.567, 5.524, 0.0], [0.0, 0.0, 48.228]], "sites_fractional": [["Ga", 0.0069, 0.497, 0.581], ["Ga", 0.1632, 0.826, 0.5831], ["Ga", 0.9993, 0.9977, 0.5825], ["Ga", 0.1634, 0.3285, 0.5718], ["Ga", 0.3384, 0.6777, 0.582], ["Ga", 0.3338, 0.1726, 0.5803], ["Ga", 0.501, 0.5037, 0.5833], ["Ga", 0.6678, 0.837, 0.5848], ["Ga", 0.5008, 0.0037, 0.5833], ["Ga", 0.664, 0.3357, 0.5821], ["Ga", 0.8372, 0.665, 0.5832], ["Ga", 0.8312, 0.1668, 0.5829], ["N", 0.1698, 0.667, 0.5678], ["N", 0.3307, 0.0001, 0.5698], ["N", 0.163, 0.1621, 0.5665], ["N", 0.3312, 0.5019, 0.5694], ["N", 0.5051, 0.8385, 0.5688], ["N", 0.4997, 0.3392, 0.5678], ["N", 0.6694, 0.6695, 0.5702], ["N", 0.8334, 0.0004, 0.5695], ["N", 0.6664, 0.1694, 0.5688], ["N", 0.8378, 0.499, 0.5693], ["N", 0.9999, 0.832, 0.5688], ["N", 0.9961, 0.3281, 0.5667], ["Ga", 0.1673, 0.6675, 0.5279], ["Ga", 0.333, 0.999, 0.5288], ["Ga", 0.1658, 0.1631, 0.5263], ["Ga", 0.3361, 0.5032, 0.5274], ["Ga", 0.502, 0.8352, 0.5285], ["Ga", 0.5006, 0.3346, 0.5279], ["Ga", 0.6681, 0.6682, 0.5292], ["Ga", 0.8329, 0.9997, 0.5289], ["Ga", 0.6662, 0.1668, 0.5286], ["Ga", 0.8335, 0.5001, 0.5286], ["Ga", 0.9999, 0.8327, 0.5285], ["Ga", 0.9964, 0.3324, 0.5265], ["N", 0.0, 0.5, 0.5147], ["N", 0.1667, 0.8333, 0.5147], ["N", 0.0, 0.0, 0.5147], ["N", 0.1667, 0.3333, 0.5147], ["N", 0.3333, 0.6667, 0.5147], ["N", 0.3333, 0.1667, 0.5147], ["N", 0.5, 0.5, 0.5147], ["N", 0.6667, 0.8333, 0.5147], ["N", 0.5, 0.0, 0.5147], ["N", 0.6667, 0.3333, 0.5147], ["N", 0.8333, 0.6667, 0.5147], ["N", 0.8333, 0.1667, 0.5147], ["Ga", 0.0, 0.5, 0.4741], ["Ga", 0.1667, 0.8333, 0.4741], ["Ga", 0.0, 0.0, 0.4741], ["Ga", 0.1667, 0.3333, 0.4741], ["Ga", 0.3333, 0.6667, 0.4741], ["Ga", 0.3333, 0.1667, 0.4741], ["Ga", 0.5, 0.5, 0.4741], ["Ga", 0.6667, 0.8333, 0.4741], ["Ga", 0.5, 0.0, 0.4741], ["Ga", 0.6667, 0.3333, 0.4741], ["Ga", 0.8333, 0.6667, 0.4741], ["Ga", 0.8333, 0.1667, 0.4741], ["N", 0.1667, 0.6667, 0.4608], ["N", 0.3333, 1.0, 0.4608], ["N", 0.1667, 0.1667, 0.4608], ["N", 0.3333, 0.5, 0.4608], ["N", 0.5, 0.8333, 0.4608], ["N", 0.5, 0.3333, 0.4608], ["N", 0.6667, 0.6667, 0.4608], ["N", 0.8333, 1.0, 0.4608], ["N", 0.6667, 0.1667, 0.4608], ["N", 0.8333, 0.5, 0.4608], ["N", 0.0, 0.8333, 0.4608], ["N", 1.0, 0.3333, 0.4608], ["Ga", 0.1667, 0.6667, 0.4202], ["Ga", 0.3333, 1.0, 0.4202], ["Ga", 0.1667, 0.1667, 0.4202], ["Ga", 0.3333, 0.5, 0.4202], ["Ga", 0.5, 0.8333, 0.4202], ["Ga", 0.5, 0.3333, 0.4202], ["Ga", 0.6667, 0.6667, 0.4202], ["Ga", 0.8333, 1.0, 0.4202], ["Ga", 0.6667, 0.1667, 0.4202], ["Ga", 0.8333, 0.5, 0.4202], ["Ga", 0.0, 0.8333, 0.4202], ["Ga", 1.0, 0.3333, 0.4202], ["N", 0.0, 0.5, 0.4069], ["N", 0.1667, 0.8333, 0.4069], ["N", 0.0, 0.0, 0.4069], ["N", 0.1667, 0.3333, 0.4069], ["N", 0.3333, 0.6667, 0.4069], ["N", 0.3333, 0.1667, 0.4069], ["N", 0.5, 0.5, 0.4069], ["N", 0.6667, 0.8333, 0.4069], ["N", 0.5, 0.0, 0.4069], ["N", 0.6667, 0.3333, 0.4069], ["N", 0.8333, 0.6667, 0.4069], ["N", 0.8333, 0.1667, 0.4069], ["Ga", 0.0, 0.5, 0.3664], ["Ga", 0.1667, 0.8333, 0.3664], ["Ga", 0.0, 0.0, 0.3664], ["Ga", 0.1667, 0.3333, 0.3664], ["Ga", 0.3333, 0.6667, 0.3664], ["Ga", 0.3333, 0.1667, 0.3664], ["Ga", 0.5, 0.5, 0.3664], ["Ga", 0.6667, 0.8333, 0.3664], ["Ga", 0.5, 0.0, 0.3664], ["Ga", 0.6667, 0.3333, 0.3664], ["Ga", 0.8333, 0.6667, 0.3664], ["Ga", 0.8333, 0.1667, 0.3664], ["N", 0.1667, 0.6667, 0.3531], ["N", 0.3333, 1.0, 0.3531], ["N", 0.1667, 0.1667, 0.3531], ["N", 0.3333, 0.5, 0.3531], ["N", 0.5, 0.8333, 0.3531], ["N", 0.5, 0.3333, 0.3531], ["N", 0.6667, 0.6667, 0.3531], ["N", 0.8333, 1.0, 0.3531], ["N", 0.6667, 0.1667, 0.3531], ["N", 0.8333, 0.5, 0.3531], ["N", 0.0, 0.8333, 0.3531], ["N", 1.0, 0.3333, 0.3531], ["H", 0.3333, 1.0, 0.3319], ["H", 0.1667, 0.1667, 0.3319], ["H", 0.3333, 0.5, 0.3319], ["H", 0.5, 0.8333, 0.3319], ["H", 0.6667, 0.6667, 0.3319], ["H", 0.6667, 0.1667, 0.3319], ["H", 0.8333, 0.5, 0.3319], ["H", 0.0, 0.8333, 0.3319], ["H", 1.0, 0.3333, 0.3319], ["Ga", 0.0075, 0.5135, 0.9973], ["Ga", 0.1672, 0.8347, 0.009], ["Ga", 0.0002, 0.9902, 0.9962], ["Ga", 0.1773, 0.3602, 0.9996], ["Ga", 0.327, 0.6465, 0.9996], ["Ga", 0.3284, 0.1746, 0.9974], ["Ga", 0.5049, 0.5001, 0.0075], ["Ga", 0.6662, 0.8361, 0.9992], ["Ga", 0.4921, 0.9934, 0.9985], ["Ga", 0.6692, 0.3246, 0.9999], ["Ga", 0.8262, 0.662, 0.998], ["Ga", 0.8478, 0.169, 0.9943], ["N", 0.1719, 0.6695, 0.0144], ["N", 0.3319, 0.0085, 0.0133], ["N", 0.1617, 0.1739, 0.0107], ["N", 0.3443, 0.4997, 0.0184], ["N", 0.4924, 0.8256, 0.0119], ["N", 0.5025, 0.3302, 0.013], ["N", 0.6688, 0.671, 0.0139], ["N", 0.8382, 0.0003, 0.0115], ["N", 0.6691, 0.1555, 0.0114], ["N", 0.8328, 0.4992, 0.0122], ["N", 0.9942, 0.8255, 0.014], ["N", 0.9992, 0.3413, 0.0119], ["Ga", 0.1668, 0.6641, 0.0547], ["Ga", 0.336, 0.0038, 0.0543], ["Ga", 0.1652, 0.1681, 0.052], ["Ga", 0.3332, 0.4996, 0.0567], ["Ga", 0.4987, 0.8317, 0.0527], ["Ga", 0.5002, 0.3312, 0.0541], ["Ga", 0.6684, 0.6692, 0.0544], ["Ga", 0.8348, 0.0017, 0.0522], ["Ga", 0.6685, 0.1643, 0.0523], ["Ga", 0.8339, 0.5002, 0.0527], ["Ga", 0.9964, 0.8327, 0.0544], ["Ga", 0.9983, 0.3335, 0.0524], ["N", 0.0, 0.5, 0.0671], ["N", 0.1667, 0.8333, 0.0671], ["N", 0.0, 0.0, 0.0671], ["N", 0.1667, 0.3333, 0.0671], ["N", 0.3333, 0.6667, 0.0671], ["N", 0.3333, 0.1667, 0.0671], ["N", 0.5, 0.5, 0.0671], ["N", 0.6667, 0.8333, 0.0671], ["N", 0.5, 0.0, 0.0671], ["N", 0.6667, 0.3333, 0.0671], ["N", 0.8333, 0.6667, 0.0671], ["N", 0.8333, 0.1667, 0.0671], ["Ga", 0.0, 0.5, 0.1077], ["Ga", 0.1667, 0.8333, 0.1077], ["Ga", 0.0, 0.0, 0.1077], ["Ga", 0.1667, 0.3333, 0.1077], ["Ga", 0.3333, 0.6667, 0.1077], ["Ga", 0.3333, 0.1667, 0.1077], ["Ga", 0.5, 0.5, 0.1077], ["Ga", 0.6667, 0.8333, 0.1077], ["Ga", 0.5, 0.0, 0.1077], ["Ga", 0.6667, 0.3333, 0.1077], ["Ga", 0.8333, 0.6667, 0.1077], ["Ga", 0.8333, 0.1667, 0.1077], ["N", 0.1667, 0.6667, 0.121], ["N", 0.3333, 1.0, 0.121], ["N", 0.1667, 0.1667, 0.121], ["N", 0.3333, 0.5, 0.121], ["N", 0.5, 0.8333, 0.121], ["N", 0.5, 0.3333, 0.121], ["N", 0.6667, 0.6667, 0.121], ["N", 0.8333, 1.0, 0.121], ["N", 0.6667, 0.1667, 0.121], ["N", 0.8333, 0.5, 0.121], ["N", 0.0, 0.8333, 0.121], ["N", 1.0, 0.3333, 0.121], ["Ga", 0.1667, 0.6667, 0.1616], ["Ga", 0.3333, 1.0, 0.1616], ["Ga", 0.1667, 0.1667, 0.1616], ["Ga", 0.3333, 0.5, 0.1616], ["Ga", 0.5, 0.8333, 0.1616], ["Ga", 0.5, 0.3333, 0.1616], ["Ga", 0.6667, 0.6667, 0.1616], ["Ga", 0.8333, 1.0, 0.1616], ["Ga", 0.6667, 0.1667, 0.1616], ["Ga", 0.8333, 0.5, 0.1616], ["Ga", 0.0, 0.8333, 0.1616], ["Ga", 1.0, 0.3333, 0.1616], ["N", 0.0, 0.5, 0.1748], ["N", 0.1667, 0.8333, 0.1748], ["N", 0.0, 0.0, 0.1748], ["N", 0.1667, 0.3333, 0.1748], ["N", 0.3333, 0.6667, 0.1748], ["N", 0.3333, 0.1667, 0.1748], ["N", 0.5, 0.5, 0.1748], ["N", 0.6667, 0.8333, 0.1748], ["N", 0.5, 0.0, 0.1748], ["N", 0.6667, 0.3333, 0.1748], ["N", 0.8333, 0.6667, 0.1748], ["N", 0.8333, 0.1667, 0.1748], ["Ga", 0.0, 0.5, 0.2154], ["Ga", 0.1667, 0.8333, 0.2154], ["Ga", 0.0, 0.0, 0.2154], ["Ga", 0.1667, 0.3333, 0.2154], ["Ga", 0.3333, 0.6667, 0.2154], ["Ga", 0.3333, 0.1667, 0.2154], ["Ga", 0.5, 0.5, 0.2154], ["Ga", 0.6667, 0.8333, 0.2154], ["Ga", 0.5, 0.0, 0.2154], ["Ga", 0.6667, 0.3333, 0.2154], ["Ga", 0.8333, 0.6667, 0.2154], ["Ga", 0.8333, 0.1667, 0.2154], ["N", 0.1667, 0.6667, 0.2287], ["N", 0.3333, 1.0, 0.2287], ["N", 0.1667, 0.1667, 0.2287], ["N", 0.3333, 0.5, 0.2287], ["N", 0.5, 0.8333, 0.2287], ["N", 0.5, 0.3333, 0.2287], ["N", 0.6667, 0.6667, 0.2287], ["N", 0.8333, 1.0, 0.2287], ["N", 0.6667, 0.1667, 0.2287], ["N", 0.8333, 0.5, 0.2287], ["N", 0.0, 0.8333, 0.2287], ["N", 1.0, 0.3333, 0.2287], ["H", 0.3333, 1.0, 0.2498], ["H", 0.1667, 0.1667, 0.2498], ["H", 0.3333, 0.5, 0.2498], ["H", 0.5, 0.8333, 0.2498], ["H", 0.6667, 0.6667, 0.2498], ["H", 0.6667, 0.1667, 0.2498], ["H", 0.8333, 0.5, 0.2498], ["H", 0.0, 0.8333, 0.2498], ["H", 1.0, 0.3333, 0.2498], ["Y", 0.1133, 0.1744, 0.9414], ["Y", 0.1224, 0.9868, 0.8756], ["O", 0.7982, 0.3665, 0.7436], ["O", 0.6058, 0.508, 0.6751], ["Y", 0.1277, 0.8313, 0.9398], ["O", 0.4879, 0.5177, 0.6213], ["O", 0.8336, 0.6148, 0.79], ["O", 0.6726, 0.0182, 0.668], ["Y", 0.7657, 0.2002, 0.9123], ["Y", 0.9743, 0.5828, 0.6459], ["Y", 0.0504, 0.2668, 0.8766], ["O", 0.0951, 0.1503, 0.8455], ["Y", 0.9837, 0.5612, 0.7621], ["Si", 0.252, 0.9677, 0.7621], ["Y", 0.1164, 0.3613, 0.7021], ["O", 0.1856, 0.0127, 0.7358], ["N", 0.5007, 0.9053, 0.8462], ["N", 0.4599, 0.4136, 0.7963], ["Y", 0.6798, 0.2028, 0.6469], ["O", 0.3226, 0.8249, 0.6884], ["O", 0.6489, 0.0928, 0.7921], ["O", 0.6624, 0.8401, 0.9614], ["O", 0.0191, 0.0697, 0.9031], ["O", 0.958, 0.363, 0.7965], ["Y", 0.0239, 0.767, 0.8173], ["O", 0.9334, 0.8811, 0.8477], ["O", 0.9411, 0.4301, 0.9102], ["O", 0.2807, 0.7326, 0.9153], ["Y", 0.3598, 0.8965, 0.8797], ["O", 0.6653, 0.3053, 0.9625], ["Y", 0.8035, 0.4916, 0.937], ["O", 0.826, 0.1606, 0.873], ["Y", 0.7253, 0.4434, 0.7091], ["O", 0.1465, 0.7991, 0.6209], ["O", 0.1438, 0.7979, 0.8608], ["N", 0.1736, 0.6039, 0.726], ["O", 0.838, 0.1777, 0.6206], ["N", 0.8257, 0.0191, 0.8194], ["N", 0.2379, 0.5046, 0.9711], ["Y", 0.4133, 0.7788, 0.7354], ["O", 0.2794, 0.3764, 0.7281], ["Y", 0.2386, 0.486, 0.6351], ["Y", 0.4353, 0.5952, 0.8074], ["Y", 0.7196, 0.9528, 0.7779], ["O", 0.8312, 0.8496, 0.6766], ["O", 0.3189, 0.0844, 0.8479], ["O", 0.0155, 0.4255, 0.8493], ["Y", 0.608, 0.166, 0.7539], ["O", 0.6603, 0.829, 0.9037], ["O", 0.3248, 0.199, 0.9596], ["Y", 0.1998, 0.9976, 0.6391], ["Y", 0.7284, 0.6693, 0.7587], ["O", 0.1339, 0.8171, 0.7739], ["O", 0.2901, 0.3974, 0.6699], ["Y", 0.4007, 0.3121, 0.7537], ["O", 0.5053, 0.0075, 0.6209], ["O", 0.157, 0.5567, 0.6703], ["O", 0.7728, 0.6432, 0.961], ["O", 0.048, 0.7063, 0.6855], ["Y", 0.3481, 0.044, 0.7021], ["Y", 0.2782, 0.2018, 0.8161], ["Si", 0.0826, 0.4699, 0.8174], ["Y", 0.9879, 0.5933, 0.8761], ["O", 0.6519, 0.316, 0.9102], ["O", 0.3082, 0.1966, 0.6168], ["O", 0.5375, 0.7388, 0.7703], ["O", 0.157, 0.0018, 0.6808], ["O", 0.016, 0.0063, 0.6204], ["O", 0.0488, 0.48, 0.6172], ["Y", 0.4718, 0.1566, 0.9347], ["Y", 0.1469, 0.5187, 0.9326], ["O", 0.0193, 0.592, 0.9614], ["O", 0.5113, 0.2402, 0.7227], ["O", 0.6777, 0.8467, 0.6237], ["O", 0.635, 0.334, 0.6193], ["N", 0.0222, 0.9488, 0.959], ["O", 0.9054, 0.1857, 0.9568], ["Y", 0.8184, 0.8279, 0.9331], ["O", 0.3604, 0.6894, 0.6202], ["O", 0.9502, 0.7195, 0.9124], ["O", 0.109, 0.6208, 0.807], ["O", 0.5266, 0.749, 0.6991], ["Y", 0.4736, 0.0611, 0.8205], ["O", 0.5459, 0.0246, 0.9107], ["Y", 0.7008, 0.6843, 0.6456], ["O", 0.6075, 0.6615, 0.8346], ["Y", 0.457, 0.5276, 0.7015], ["O", 0.5783, 0.5037, 0.734], ["O", 0.17, 0.356, 0.9128], ["O", 0.8646, 0.5943, 0.8452], ["Y", 0.746, 0.9577, 0.7058], ["O", 0.8406, 0.6493, 0.6215], ["Y", 0.508, 0.8399, 0.9331], ["Y", 0.4689, 0.3349, 0.6455], ["O", 0.2192, 0.452, 0.8183], ["O", 0.95, 0.1556, 0.6892], ["Y", 0.6698, 0.4896, 0.8236], ["O", 0.6376, 0.999, 0.738], ["O", 0.6392, 0.276, 0.8294], ["O", 0.4364, 0.9638, 0.9619], ["O", 0.0678, 0.0026, 0.8032], ["Si", 0.1726, 0.6738, 0.6948], ["Y", 0.675, 0.8659, 0.8572], ["Y", 0.8033, 0.2185, 0.828], ["O", 0.827, 0.8845, 0.7414], ["Si", 0.9687, 0.0131, 0.827], ["O", 0.3734, 0.9477, 0.744], ["Y", 0.8777, 0.0417, 0.6477], ["Y", 0.4771, 0.855, 0.6511], ["N", 0.3588, 0.1087, 0.7824], ["Y", 0.9902, 0.8602, 0.71], ["O", 0.8104, 0.4025, 0.6702], ["O", 0.263, 0.9964, 0.9105], ["O", 0.4529, 0.1434, 0.6634], ["O", 0.875, 0.6481, 0.7311]]}, "definitions": "The barrier for holes is the channel's valence edge less the insulator's, and that for electrons is the insulator's conduction edge less the channel's. By our own rule, the glass's valence edge passes over one filled level for every 20 anions, which in oxides usually puts it 0.2 to 0.7 eV under the highest, and with nitrogen can put it further. Its conduction edge passes over up to as many empty levels that are spread over fewer than ten atoms.", "run_times": ["r²SCAN and HSE06 on the channel's crystal (4 atoms): 11 s on 16 vCPUs (Intel Xeon).", "melt, quench and vibrations of the glass with PET-MAD, 6 runs (99 atoms): 2,158 to 2,741 s each on 4 vCPUs (AMD EPYC).", "r²SCAN relaxation of the glass in the DFT code, 6 runs (99 atoms): 175 to 504 s each on 16 vCPUs (AMD EPYC, Intel Xeon).", "levels of the glass in the DFT code, once with HSE06 and twice with dielectric-dependent PBE0, 6 runs (99 atoms): 181 to 263 s each on 16 vCPUs (AMD EPYC).", "melt and quench of the insulator on the channel with PET-MAD, 10 runs (283 atoms): 1,406 to 5,101 s each on 16 vCPUs (AMD EPYC).", "r²SCAN relaxation of the stack in the DFT code, 10 runs (373 atoms): 335 to 812 s each on 16 vCPUs (AMD EPYC, Intel Xeon)."]}